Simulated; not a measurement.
{"material": "amorphous SiO₂/largely crystalline HfO₂ with an oxide layer of Tc, at 10.9×10¹⁴ cations/cm²", "family": "thinner and thicker dipole layers between amorphous silica and largely crystalline hafnia", "design": {"dopant": "Tc", "codopant": null, "share": 50, "cations": 12}, "added_cations_1e14_per_cm2": {"Tc": 10.88}, "method": "Learned potentials made this structure. NEP89 quenched the two films, and PET-MAD relaxed them, and then, with every mass set to 25 u, melted the middle of the stack at 5000 K, held it at 3200 K for 4.5 ps, cooled it to 1400 K in 9 ps and then to 100 K, and relaxed it. r²SCAN at 500 eV (PAW, Γ point, dipole correction) then relaxed it for up to 12 steps, towards 0.12 eV/Å. Atoms tagged 0 stayed where the potentials put them, and those tagged 2 moved as one body. The undoped stacks' and crystalline oxides' values were calculated beforehand in the DFT code, with the same PAW files. A threshold shift is the vacuum step of a blank, which is the same stack with a layer of HfO₂, less this stack's. In trials with Tc alone, at eight cations a cell, no chain of bonds joined the silica to the hafnia in 8 of 11 cells. The shift of such a cell is that of two separate faces with the oxide between them, and not of a bonded gate stack. The blank's layer has as many cations as this one. What HSE06 adds to the blank is taken from a blank with eight. No cell was tested for whether bonds still join the silica to the hafnia.", "check_against_measurements": "At this dose the method failed its check. With La, Al and Y, mean shifts from the blank were 0.37 V off, where predicting no shift gives 0.29, though the three came out in the measured order. From the stack with no layer, which wasn't the check's zero, they were 0.20 V off. The measured values were interpolated or scaled from other doses, and the other elements and quantities are unchecked at this one. No measured shift was compared for Tc.", "limits": "There is no silicon channel, gate metal or fixed charge, and the layer was put at the interface by hand. The potentials have no explicit long-range electrostatics. PET-MAD's energies favour large dipoles more than r²SCAN's do, so it probably exaggerates differences between layers. The slab's free faces can set its gap. The melt's height is fixed by an assumed volume for each oxide, which the added thickness mostly repeats.", "note": "This is one small glass. Its step scatters from glass to glass by 0.6 to 1.2 V, depending on the layer, so only the mean of many is a prediction. A state's shares are as the DFT code divides it among the atoms, and another division would give other shares.", "zero_of_the_shifts": "The blank only adds HfO₂ to HfO₂, which should shift nothing, yet its vacuum step lies 0.41 ± 0.05 V from that of the stack with no layer, for an unknown cause. So the zero of these shifts is unsure by about that much, and those from the blank were mostly more negative than the measured ones.", "r2SCAN": {"vacuum_step_hafnia_less_silica_eV": -0.883, "slab_gap_eV": 0.643, "highest_filled_state_shares": {"Si": 0.01, "O": 0.33, "Hf": 0.0, "Tc": 0.66}, "lowest_empty_state_shares": {"Si": 0.0, "O": 0.51, "Hf": 0.01, "Tc": 0.48}, "threshold_shift_V": -1.678, "largest_force_left_eV_per_angstrom": 1.539, "dopants": {"Tc": {"effective_coordination_number": 3.86, "oxygen_bond_angstrom": 1.717, "share_of_its_oxygens_on_Si": 0.09, "share_of_its_oxygens_on_Hf": 0.26}}, "Si_O_Si_bridges": 46, "oxygens_on_one_Si": 4, "O_O_bonds": 1}, "structure_from_the_learned_potentials": {"cell_angstrom": [10.5, 10.5, 35.0], "elements": "Si O O O O O Si Si Si O O Si O O O O Si O Si O O Si Si O O O Si O O Si O O Si Si O Si O Si O O Si Si Si O O O O O Si O O O O O O O O O Si O O O Si O Si O Si O O O Si O Hf Hf Hf O O O O O O O O O O O O Hf Hf Hf O O Hf Hf Hf O Hf Hf O Hf Hf O O O O O Hf O O O Hf Hf O Hf O O O Hf O Hf O O O O O O O O Hf O O O O O O Hf Hf Hf O Hf O O O O O Tc O O O O O O O Tc O O O O O O O O O O O O O O Tc O O Tc O O O O Tc O O O Tc Tc Tc O O Tc Tc O O O Tc O O Tc O O O O", "tags": "111000101110100101011000000101000111100011001001010100101011011010010101222211222112211111121122212121211122111121112212211112222212212122211122111111111111111111111111111111111111111111111111111111", "positions_angstrom": [[9.307, 5.819, 10.956], [9.014, 4.963, 9.632], [4.802, 9.869, 10.115], [1.648, 9.165, 5.468], [3.771, 7.743, 5.09], [7.476, 1.032, 5.731], [2.859, 2.307, 12.004], [8.667, 5.42, 8.144], [6.527, 5.492, 11.461], [2.034, 0.917, 11.997], [6.148, 4.135, 10.611], [5.131, 8.196, 5.877], [9.733, 7.465, 13.625], [7.151, 5.95, 8.024], [3.136, 3.356, 7.034], [6.565, 7.0, 10.75], [9.757, 3.975, 6.122], [8.091, 5.374, 11.982], [4.71, 3.02, 7.006], [4.121, 2.403, 10.978], [1.834, 4.394, 9.225], [0.182, 9.459, 6.084], [2.316, 7.725, 5.787], [6.136, 0.165, 7.754], [9.752, 8.157, 5.747], [8.655, 4.036, 7.311], [6.038, 0.501, 6.194], [2.225, 9.376, 10.547], [9.465, 2.635, 5.317], [1.704, 4.767, 10.82], [4.958, 1.707, 6.068], [1.26, 6.576, 5.367], [10.224, 6.617, 5.932], [3.723, 8.807, 10.68], [1.64, 4.204, 14.974], [5.474, 2.713, 10.116], [9.834, 5.606, 22.428], [5.891, 5.716, 7.036], [1.317, 1.88, 8.335], [0.708, 3.971, 6.839], [6.163, 10.447, 9.377], [3.871, 6.476, 12.432], [0.189, 0.71, 8.494], [9.818, 6.382, 7.503], [8.011, 8.926, 12.227], [0.458, 9.828, 7.66], [9.933, 0.17, 5.368], [6.428, 1.374, 10.152], [9.016, 1.282, 6.085], [1.72, 3.373, 11.613], [6.062, 6.858, 5.862], [0.117, 0.417, 10.075], [9.345, 1.273, 7.705], [4.539, 5.926, 7.927], [3.686, 7.509, 9.746], [2.402, 7.455, 7.397], [9.116, 7.397, 10.547], [9.585, 5.311, 5.194], [1.128, 10.341, 11.211], [2.94, 5.657, 11.389], [4.741, 8.423, 7.448], [4.011, 8.077, 12.113], [9.423, 8.97, 13.025], [5.104, 2.772, 8.55], [7.701, 8.185, 10.788], [5.697, 9.625, 5.371], [1.774, 3.389, 7.904], [0.349, 5.538, 11.312], [5.662, 4.224, 6.436], [5.316, 5.713, 12.539], [3.788, 7.325, 8.204], [7.323, 9.342, 9.726], [4.408, 4.393, 29.47], [7.908, 9.646, 29.488], [6.158, 1.729, 28.373], [7.908, 0.614, 28.096], [2.653, 7.198, 26.305], [7.349, 3.273, 17.348], [6.16, 8.352, 29.857], [4.409, 3.14, 27.885], [7.912, 8.395, 27.903], [3.376, 2.612, 13.491], [6.046, 9.744, 25.788], [6.156, 5.541, 29.902], [6.155, 0.295, 29.909], [10.28, 0.74, 21.771], [1.498, 2.318, 23.909], [3.0, 2.691, 22.773], [4.32, 8.566, 25.831], [7.784, 3.125, 25.72], [6.37, 7.216, 26.214], [4.408, 0.613, 28.088], [1.047, 3.008, 25.729], [0.97, 8.793, 25.792], [4.407, 9.648, 29.485], [0.908, 0.614, 28.089], [0.908, 4.395, 29.475], [6.366, 5.998, 24.592], [4.41, 8.393, 27.901], [9.789, 6.156, 24.489], [7.906, 4.393, 29.473], [7.619, 9.848, 20.783], [2.658, 0.298, 29.906], [0.185, 9.508, 12.211], [0.772, 6.295, 20.14], [5.989, 7.528, 22.627], [2.66, 6.983, 28.382], [9.654, 3.101, 29.848], [2.704, 4.478, 26.171], [4.361, 1.871, 24.109], [4.237, 3.19, 25.736], [7.808, 8.498, 22.36], [9.661, 8.354, 29.858], [7.966, 8.75, 25.757], [0.994, 7.316, 24.37], [9.912, 3.954, 20.15], [7.908, 5.869, 28.09], [9.657, 1.732, 28.377], [6.791, 4.482, 19.894], [9.659, 6.984, 28.383], [2.66, 5.542, 29.903], [4.441, 6.873, 24.543], [6.062, 1.91, 26.218], [9.677, 9.716, 25.768], [7.515, 9.824, 23.757], [2.659, 3.102, 29.841], [0.903, 3.141, 27.891], [9.659, 0.297, 29.91], [2.658, 1.73, 28.371], [7.907, 3.142, 27.888], [2.671, 1.934, 26.318], [9.658, 5.542, 29.903], [0.91, 5.866, 28.089], [4.426, 4.28, 15.295], [0.908, 8.392, 27.901], [6.082, 0.776, 24.361], [0.908, 9.648, 29.484], [6.159, 6.984, 28.381], [6.157, 3.1, 29.842], [2.546, 5.867, 24.739], [8.253, 4.915, 24.953], [7.852, 7.186, 20.592], [4.409, 5.866, 28.084], [2.658, 8.354, 29.855], [9.387, 9.863, 14.39], [10.017, 7.339, 15.467], [3.219, 0.059, 18.672], [4.246, 9.374, 23.666], [5.898, 4.403, 25.631], [8.056, 7.346, 24.104], [8.662, 2.11, 14.956], [5.7, 0.78, 22.18], [8.375, 5.946, 18.151], [2.912, 5.228, 15.297], [2.717, 6.009, 16.756], [7.788, 2.176, 20.961], [6.545, 4.991, 22.678], [4.31, 8.898, 20.986], [5.532, 5.342, 17.608], [3.113, 2.809, 18.63], [2.731, 1.471, 21.143], [6.758, 0.206, 14.407], [0.67, 4.776, 24.779], [9.815, 8.466, 22.214], [8.721, 7.922, 16.4], [9.59, 7.189, 26.24], [1.217, 9.932, 23.75], [7.311, 5.333, 15.574], [4.277, 8.105, 22.45], [4.476, 0.997, 15.347], [3.617, 4.335, 23.834], [7.108, 4.925, 17.198], [1.759, 4.172, 21.697], [2.883, 7.11, 22.513], [7.497, 2.079, 24.109], [0.915, 8.165, 15.876], [2.479, 1.41, 19.344], [5.273, 1.786, 16.213], [0.827, 1.35, 19.006], [2.734, 9.688, 25.9], [6.727, 0.897, 20.78], [0.518, 9.796, 22.186], [8.18, 7.598, 18.919], [5.842, 1.114, 19.378], [8.033, 0.238, 16.868], [5.705, 4.709, 21.165], [8.191, 0.521, 15.223], [6.85, 8.431, 18.352], [9.558, 8.544, 18.919], [3.167, 6.437, 13.912], [4.973, 2.631, 14.537], [4.704, 3.313, 21.339], [4.735, 6.051, 20.808], [0.328, 4.987, 21.097], [9.652, 2.356, 26.16], [6.28, 2.796, 13.553], [1.677, 9.412, 21.032], [10.244, 5.735, 15.881]]}, "structure_after_r2SCAN": {"cell_angstrom": [10.5, 10.5, 35.0], "elements": "Si O O O O O Si Si Si O O Si O O O O Si O Si O O Si Si O O O Si O O Si O O Si Si O Si O Si O O Si Si Si O O O O O Si O O O O O O O O O Si O O O Si O Si O Si O O O Si O Hf Hf Hf O O O O O O O O O O O O Hf Hf Hf O O Hf Hf Hf O Hf Hf O Hf Hf O O O O O Hf O O O Hf Hf O Hf O O O Hf O Hf O O O O O O O O Hf O O O O O O Hf Hf Hf O Hf O O O O O Tc O O O O O O O Tc O O O O O O O O O O O O O O Tc O O Tc O O O O Tc O O O Tc Tc Tc O O Tc Tc O O O Tc O O Tc O O O O", "tags": "111000101110100101011000000101000111100011001001010100101011011010010101222211222112211111121122212121211122111121112212211112222212212122211122111111111111111111111111111111111111111111111111111111", "positions_angstrom": [[9.318, 5.838, 10.95], [9.021, 4.976, 9.628], [4.773, 9.798, 10.143], [1.648, 9.165, 5.468], [3.771, 7.743, 5.09], [7.476, 1.032, 5.731], [2.814, 2.376, 11.968], [8.667, 5.42, 8.144], [6.538, 5.462, 11.462], [2.047, 0.958, 12.042], [6.16, 4.098, 10.617], [5.131, 8.196, 5.877], [9.826, 7.49, 13.552], [7.151, 5.95, 8.024], [3.136, 3.356, 7.034], [6.559, 6.973, 10.752], [9.757, 3.975, 6.122], [8.11, 5.369, 11.974], [4.71, 3.02, 7.006], [4.06, 2.403, 10.916], [1.835, 4.434, 9.175], [0.182, 9.459, 6.084], [2.316, 7.725, 5.787], [6.136, 0.165, 7.754], [9.752, 8.157, 5.747], [8.655, 4.036, 7.311], [6.038, 0.501, 6.194], [2.197, 9.327, 10.722], [9.465, 2.635, 5.317], [1.695, 4.773, 10.774], [4.958, 1.707, 6.068], [1.26, 6.576, 5.367], [10.224, 6.617, 5.932], [3.695, 8.738, 10.753], [2.08, 3.888, 15.763], [5.448, 2.697, 10.118], [9.858, 5.639, 22.769], [5.891, 5.716, 7.036], [1.317, 1.88, 8.335], [0.708, 3.971, 6.839], [6.118, 10.415, 9.389], [3.862, 6.334, 12.475], [0.189, 0.71, 8.494], [9.818, 6.382, 7.503], [7.969, 8.898, 12.263], [0.458, 9.828, 7.66], [9.933, 0.17, 5.368], [6.37, 1.34, 10.167], [9.016, 1.282, 6.085], [1.618, 3.344, 11.493], [6.062, 6.858, 5.862], [0.157, 0.406, 10.073], [9.345, 1.273, 7.705], [4.539, 5.926, 7.927], [3.625, 7.505, 9.739], [2.402, 7.455, 7.397], [9.104, 7.415, 10.551], [9.585, 5.311, 5.194], [1.118, 10.379, 11.281], [2.981, 5.566, 11.349], [4.741, 8.423, 7.448], [3.979, 7.945, 12.156], [9.365, 9.016, 13.085], [5.104, 2.772, 8.55], [7.678, 8.177, 10.808], [5.697, 9.625, 5.371], [1.774, 3.389, 7.904], [0.372, 5.59, 11.271], [5.662, 4.224, 6.436], [5.346, 5.654, 12.552], [3.788, 7.325, 8.204], [7.296, 9.331, 9.743], [4.427, 4.417, 29.83], [7.927, 9.669, 29.848], [6.177, 1.752, 28.733], [7.927, 0.637, 28.456], [2.679, 7.213, 26.653], [7.75, 2.838, 18.053], [6.178, 8.375, 30.217], [4.428, 3.164, 28.245], [7.931, 8.419, 28.263], [3.365, 2.917, 13.372], [6.068, 9.765, 26.106], [6.175, 5.564, 30.262], [6.174, 0.318, 30.269], [10.212, 0.862, 22.244], [1.561, 2.435, 24.24], [3.067, 2.791, 23.13], [4.327, 8.612, 26.195], [7.82, 3.152, 26.08], [6.383, 7.23, 26.582], [4.427, 0.636, 28.448], [1.071, 3.044, 26.082], [0.973, 8.801, 26.165], [4.426, 9.671, 29.845], [0.926, 0.638, 28.449], [0.927, 4.418, 29.835], [6.351, 5.996, 24.995], [4.429, 8.416, 28.261], [9.796, 6.192, 24.842], [7.925, 4.417, 29.833], [7.554, 9.787, 21.072], [2.677, 0.321, 30.266], [0.083, 9.693, 12.309], [0.622, 6.214, 20.354], [5.966, 7.651, 22.803], [2.678, 7.007, 28.742], [9.673, 3.125, 30.208], [2.726, 4.502, 26.516], [4.406, 1.921, 24.445], [4.265, 3.206, 26.101], [7.841, 8.524, 22.708], [9.68, 8.377, 30.218], [7.966, 8.761, 26.126], [1.016, 7.354, 24.698], [10.098, 3.737, 20.727], [7.928, 5.892, 28.45], [9.676, 1.755, 28.737], [6.937, 4.487, 20.284], [9.678, 7.008, 28.743], [2.679, 5.566, 30.263], [4.472, 6.972, 24.853], [6.095, 1.925, 26.564], [9.665, 9.726, 26.13], [7.53, 9.86, 24.055], [2.678, 3.125, 30.201], [0.922, 3.165, 28.251], [9.678, 0.32, 30.27], [2.677, 1.754, 28.731], [7.926, 3.165, 28.248], [2.695, 1.969, 26.667], [9.677, 5.565, 30.263], [0.928, 5.89, 28.449], [4.753, 4.115, 15.179], [0.927, 8.416, 28.261], [6.119, 0.83, 24.697], [0.927, 9.672, 29.844], [6.178, 7.008, 28.741], [6.176, 3.123, 30.202], [2.569, 5.898, 25.101], [8.266, 4.941, 25.3], [8.07, 7.123, 20.936], [4.428, 5.89, 28.444], [2.677, 8.378, 30.215], [9.254, 9.77, 14.533], [10.196, 7.218, 15.36], [3.195, 0.254, 19.03], [4.241, 9.476, 24.002], [5.938, 4.427, 26.057], [8.022, 7.365, 24.44], [8.56, 1.875, 15.48], [5.729, 0.838, 22.494], [8.64, 5.684, 18.482], [3.267, 5.047, 15.449], [3.465, 6.068, 16.751], [7.846, 2.099, 21.21], [6.497, 5.116, 23.004], [4.272, 9.074, 21.283], [5.836, 4.797, 17.816], [2.74, 2.971, 18.953], [2.627, 1.671, 21.485], [6.645, -0.072, 15.322], [0.678, 4.833, 25.169], [9.862, 8.558, 22.607], [8.824, 7.516, 16.307], [9.609, 7.208, 26.586], [1.164, 10.034, 24.21], [7.804, 4.595, 16.009], [4.284, 8.265, 22.735], [3.909, 0.703, 14.876], [3.733, 4.41, 24.218], [7.46, 4.431, 17.634], [1.908, 4.44, 22.144], [2.95, 7.207, 22.78], [7.535, 2.121, 24.45], [0.964, 8.169, 15.89], [2.306, 1.513, 19.697], [4.388, 1.352, 16.048], [0.666, 1.225, 19.435], [2.735, 9.704, 26.281], [6.725, 0.872, 21.069], [0.503, 9.942, 22.629], [8.35, 7.33, 19.238], [5.831, 1.112, 19.68], [8.505, -0.127, 17.349], [5.749, 4.758, 21.461], [8.229, 0.256, 15.739], [6.994, 8.022, 18.564], [9.648, 8.337, 18.999], [3.12, 6.122, 13.916], [4.811, 2.292, 14.478], [4.766, 3.356, 21.651], [4.798, 6.058, 20.97], [0.387, 4.994, 21.487], [9.677, 2.391, 26.52], [6.23, 2.265, 13.653], [1.695, 9.614, 21.495], [10.644, 5.612, 15.539]]}, "run_times": ["melt and quench of 2 cells with the learned potential PET-MAD, 64 runs (198 atoms): 2,517 to 8,341 s each on 4 vCPUs (AMD EPYC, Intel Xeon).", "r²SCAN relaxation, 91 runs (198 atoms): 390 to 1,770 s each on 16 vCPUs (AMD EPYC, Intel Xeon).", "HSE06 single point (198 atoms): 1,706 s on 16 vCPUs (AMD EPYC).", "r²SCAN relaxation, 2 runs (198 atoms): 1,779 to 1,845 s each on 16 vCPUs (AMD EPYC, Intel Xeon)."]}